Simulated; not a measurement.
{"formula": "KNdP4O12", "space_group": "C2/c", "property": "band gap", "method": {"name": "HSE06, without phonons or spin–orbit coupling", "program": "our DFT code"}, "notes": ["Real 4f levels can lie within the gap, and absorb light below it.", "The remaining notes are on the crystal's structure and ground state.", "Nd is calculated as trivalent, with its 4f electrons held in the core, so their moment and levels are left out. Its PAW file is pslibrary's, regenerated with an added f projector that was set by agreement with VASP."], "structure": {"cell": {"a": 7.905, "b": 12.461, "c": 10.651, "beta": 110.46}, "sites": [["K", "4e", 0, 0.1839, 0.25], ["Nd", "4e", 0, 0.88, 0.25], ["P", "8f", 0.0417, 0.3291, 0.0008], ["P", "8f", 0.2161, 0.4776, 0.441], ["O", "8f", 0.061, 0.245, 0.5953], ["O", "8f", 0.0702, 0.4272, 0.9151], ["O", "8f", 0.0907, 0.3743, 0.426], ["O", "8f", 0.1544, 0.0151, 0.4185], ["O", "8f", 0.2093, 0.298, 0.1127], ["O", "8f", 0.2185, 0.0243, 0.6733]], "relaxed_in": "r²SCAN", "starting_structure": "a measured one from the Crystallography Open Database"}, "values": {"band_gap_eV": 7.43, "gap_type": "direct", "valence_top_at": "Γ", "conduction_bottom_at": "Γ", "least_direct_gap_eV": 7.43}, "ground_state": {"method": "r²SCAN", "program": "our DFT code", "energy_above_hull_meV_per_atom": 0, "band_gap_eV": 6.27, "magnetic_order_without_4f_moments": "none"}, "notes_on_the_results": {"on_the_method": {"known_error": "In our tests on 19 crystals other than halides to which it gave over 6 eV, HSE06 missed the measured gap, mostly an edge of absorption, by 0.65 eV on average, and was usually too narrow."}}, "run_times": {"this_property": ["Our DFT code, HSE06 single point with band energies (36 atoms, 12 k-points, bands at 4 k-points): 3.4 min on 16 vCPUs (AMD EPYC)."]}}